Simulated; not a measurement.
{"formula": "Ba3BiO6", "space_group": "P2_1/c", "property": "lattice thermal conductivity", "of": {"temperature_K": 300}, "method": {"name": "harmonic phonons by finite displacements in r²SCAN", "program": "Our DFT code for the forces and phonopy 4.13 for the interpolation, with our own scripts for the force constants and sums", "known_error": "In our tests of r²SCAN, 11 of 136 crystals with a measured structure had an imaginary mode, and in 7 crystals whose lowest mode was at 20i to 73i cm⁻¹, VASP's lay within 9 cm⁻¹ of it."}, "notes": ["The electrons are smeared by 0.15 eV, which weakens any anomaly that comes from the Fermi surface.", "The k-points can move a metal's low modes far: in our tests a denser mesh raised one by half in one metal, and made a large imaginary one real in another.", "The spectrum is that of this magnetic state, and weak moments that the real metal lacks could hide an instability.", "Wavevectors q are in the reciprocal axes of the conventional cell.", "The vibrations are calculated without spin–orbit coupling, which can shift them with such heavy atoms.", "The remaining notes are on the crystal's structure and ground state.", "Without a U, r²SCAN can turn an insulating oxide or halide with moments into a metal.", "r²SCAN can give a metal moments that are too large, or that the real one lacks, and can choose the wrong order."], "caution": "The crystal's structure or ground state is in some doubt; see the notes after the results.", "values": {"conductivity_W_per_m_K": null}, "structure": {"cell": {"a": 6.299, "b": 6.513, "c": 10.95, "beta": 125.03}, "sites": [["Ba", "2a", 0, 0, 0], ["Ba", "4e", 0.2613, 0.044, 0.7459], ["Bi", "2d", 0.5, 0, 0.5], ["O", "4e", 0.1753, 0.053, 0.2792], ["O", "4e", 0.2745, 0.6803, 0.0434], ["O", "4e", 0.3908, 0.2374, 0.0664]], "relaxed_in": "r²SCAN", "starting_structure": "a calculated one from the Alexandria database"}, "ground_state": {"method": "r²SCAN", "program": "our DFT code", "energy_above_hull_meV_per_atom": 70, "magnetic_order": "ferromagnetic", "kind_of_order_is_decided_in_this_method": false}, "notes_on_the_results": {"notes": ["No conductivity was calculated, since the Boltzmann equation needs every phonon to be real.", "There are imaginary modes at 1 of the 8 wavevectors that were calculated. The lowest calculated mode is 24i cm⁻¹ at q = (1/2, 0, 0). It has 69% of its kinetic energy on Ba and 31% on O. O moves furthest. So in r²SCAN the crystal would distort at 0 K, but that functional can invent such a mode in a magnetic metal. In our test it gave a stable ferromagnet (hcp Co) a mode of about 250i cm⁻¹ in two codes, where PBEsol has a real one at 266 cm⁻¹.", "The remaining notes are on the crystal's structure and ground state.", "The magnetic order is undecided, since the lowest states are too close to rank with confidence."]}, "run_times": {"this_property": ["Our DFT code, r²SCAN single point, 210 runs (spin-polarised): from 44 s (20 atoms, 128 k-points) to 5.1 min (40 atoms, 128 k-points) on 16 vCPUs, summing to 8.0 h.", "phonopy, phonon spectrum and thermal properties from given force constants (20 atoms): 2 s on 4 vCPUs (AMD EPYC).", "phonopy, phonon density of states from given force constants (20 atoms): 1 s on 4 vCPUs (AMD EPYC).", "Together these used 128 vCPU-hours."]}}